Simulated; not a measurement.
{"film": "amorphous In–Ga–Zn oxide (In:Ga:Zn = 1:4:1)", "defect": "one added H", "method": "Plane-wave PAW DFT in VASP 6.6.1, with the potentials In_d, Ga_d_GW, Zn, O and H, at 450 eV, in a periodic amorphous cell of about 72 metal atoms, made self-consistent at the one k-point (¼, ¼, ¼). Each run begins with a rough one in PBEsol, which in a charged cell gives a BRMIX warning, as it starts from neutral atoms. Every run is a single point at a structure that r²SCAN relaxed in our DFT code, in a cell that a learned potential had quenched. A defect's structure is a minimum from a search about one site. It needn't be the lowest there, nor its charge the stable one. The cell has one defect for about 100 O, and a uniform background cancels any charge. Its O are matched to the perfect film's by the least movement, which also names any vacant site, and a distance from the defect is from the nearest of that site and its H. r²SCAN and LAK are meta-GGAs, and HSE06 is a screened hybrid. A quadrupole coupling, as NMR sees it, is C_Q = eQV_zz/h, where V_zz is the largest principal value in size of the electric field gradient at the nucleus, with the atoms at rest and no spin. η is that tensor's asymmetry, from 0 to 1, and near 1 the sign of C_Q means little. Q is 2.85783 for ²H, −25.58 for ¹⁷O, 772 for ¹¹⁵In, 107 for ⁷¹Ga and 122 for ⁶⁷Zn, in mb (Pyykkö, Mol. Phys. 116, 1328, 2018), the last good to 8%. The cores are frozen, so their polarisation is left out. The atoms described are any H, any hydroxyl's O, the nearest metal to any H on metal and, where electrons are trapped, the nearby metal or pair of metals whose spheres gain most s electrons in r²SCAN. Beside an H, those must also match the metals that hold the electrons in our DFT code. If that leaves no O or no metal, the most changed one is added, which is that within 4 Å whose 1s level the defect moves most, up or down. In, Ga and Zn count as bonded to O within 2.65, 2.35 and 2.5 Å, and to H within 2.45, 2.2 and 2.25, and H to O within 1.3.", "film's_making": "The film is modelled by 8 cubic, periodic and stoichiometric cells of 174 atoms, with no surface and no hydrogen of their own. A learned potential cooled each from a melt, at 10 K/ps from 1,900 to 700 K, at no pressure. r²SCAN relaxed the cells to zero pressure, though a cube keeps a shear stress of about 1 GPa, and aged them: it put a vacancy (neutral, and +2) or a proton at each O, or a hydride beside each metal atom, relaxed, undid that and relaxed again, and kept any form that was over 0.04 eV lower with no O–O or metal–metal bond. A wider search can still find lower ones. A sputtered or ALD film isn't made so, and its structure may differ.", "known_errors": "Against PySCF's r²SCAN with all electrons in 11 small molecules, the gradients at In, Ga and Zn were on average 10 to 12% too small with the usual potentials, and 2 to 4% with semicore ones, which free the next s and p shells. With either they were about 4% too small at O, and 3% too large at H. In four cells of amorphous InGaZnO₄, semicore potentials raised In's by 10%, Ga's by 9% and Zn's by 4%. No value here is corrected for that. In five defects' cells with the usual potentials, a cutoff of 600 eV or four k-points moved an element's in r²SCAN by under 1% on average. No larger cell was tried, and no second code has repeated a film.", "lab_check": "Against seven measured couplings of Zn, Ga and O in crystalline oxides and hydroxides, r²SCAN's median miss was 20%, which misses our bar of 15%, LAK's 20% and HSE06's 18%. r²SCAN's were 20 to 26% too small at three Ga, 43% at the one Zn, and up to 17% too large at three O. With semicore potentials, which we tried afterwards, its median miss was 18%. We found none at In or H, or in a film.", "series": "Quadrupole couplings: added H atoms in amorphous In–Ga–Zn oxide (In:Ga:Zn = 1:4:1)", "cell": {"name": "cell 7, site 161", "atoms_with_no_defect": "In12 Ga48 Zn12 O102", "side_Å": 12.89, "film's_density_g/cm³": 5.53}, "charge": "−1", "hydrogen_is": "a hydroxyl", "atoms_within_4_Å_of_the_defect_or_described_below,_by_their_numbers_in_this_cell,_xyz_in_Å": "H 174: 0.00 0.00 0.00; O 93: -0.04 -0.53 0.83; O 85: 0.04 -0.23 -1.97; O 101: -0.47 2.22 -0.70; Ga 50: -0.10 -2.38 0.38; Ga 55: -0.58 0.37 2.47; Zn 62: -2.20 1.61 -0.19; Ga 20: -0.08 1.55 -2.37; In 10: -1.68 -1.46 -2.02; O 124: -2.18 1.34 1.67; O 152: -2.09 -2.22 -0.01; Zn 69: 1.57 -1.44 -2.21; O 149: 0.20 2.09 2.30; O 161: -2.95 0.00 -1.03; O 166: 0.18 -2.78 -1.47; Ga 49: 0.67 3.02 0.64; O 130: 2.36 2.33 0.10; O 145: 3.20 -0.84 0.74; O 156: 0.76 -0.88 3.25; O 172: 1.66 -2.81 1.12; Ga 59: 2.26 -1.35 2.27; Ga 35: -3.77 -1.30 0.25; Zn 68: 0.90 5.50 0.05", "about_this_form": ["In r²SCAN this form's highest filled level lies over the conduction edge or within 0.3 eV of it, so in a larger cell the band may take its electrons.", "Its H is bonded as at charge +1, and metals nearby trap the two further electrons. Except in Ga-rich films with no In, such forms nearly always lie over their site's form at +1 in HSE06, even with the Fermi level at the conduction edge."], "nuclei": [{"nucleus": "²H of atom 174", "is": "a hydroxyl's H", "neighbours_(and_how_many_O_each_metal_has)": "nearest O at 0.980 and 1.98 Å; its O has Ga at 1.91 Å (5 O), Ga at 1.95 Å (5 O)", "C_Q_MHz": {"r²SCAN": 0.25, "LAK": 0.249, "HSE06": 0.251}, "η": {"r²SCAN": 0.07, "LAK": 0.07, "HSE06": 0.07}}, {"nucleus": "¹⁷O of atom 93", "is": "a hydroxyl's O", "neighbours_(and_how_many_O_each_metal_has)": "Ga at 1.91 Å (5 O), Ga at 1.95 Å (5 O); H at 0.980 Å", "from_the_defect_Å": 0.98, "in_the_perfect_film": "Ga at 1.90 Å (5 O), Ga at 1.93 Å (5 O), Ga at 1.95 Å (4 O)", "moved_from_there_Å": 0.24, "in_the_perfect_film_in_r²SCAN": {"C_Q_MHz": 6.08, "η": 0.62}, "C_Q_MHz": {"r²SCAN": 7.4, "LAK": 7.22, "HSE06": 7.54}, "η": {"r²SCAN": 0.58, "LAK": 0.68, "HSE06": 0.56}}, {"nucleus": "⁷¹Ga of atom 49", "is": "a metal with a share of the trapped electrons", "neighbours": "O at 1.91, 1.93 and 1.97 Å; nearest metal Zn at 2.56 Å", "from_the_defect_Å": 3.16, "in_the_perfect_film": "O at 1.83, 1.84, 1.89 and 1.95 Å; nearest metal Ga at 2.77 Å", "moved_from_there_Å": 1.52, "s_electrons_gained_in_r²SCAN": 0.14, "in_the_perfect_film_in_r²SCAN": {"C_Q_MHz": 22.1, "η": 0.24}, "C_Q_MHz": {"r²SCAN": -16.0, "LAK": -17.9, "HSE06": -17.5}, "η": {"r²SCAN": 0.37, "LAK": 0.33, "HSE06": 0.33}}, {"nucleus": "⁶⁷Zn of atom 68", "is": "a metal with a share of the trapped electrons", "neighbours": "O at 2.06, 2.16, 2.21, 2.22 and 2.41 Å; nearest metal Ga at 2.56 Å", "from_the_defect_Å": 5.58, "in_the_perfect_film": "O at 2.02, 2.02, 2.03, 2.07 and 2.16 Å; nearest metal Ga at 2.96 Å", "moved_from_there_Å": 0.43, "s_electrons_gained_in_r²SCAN": 0.05, "in_the_perfect_film_in_r²SCAN": {"C_Q_MHz": 21.9, "η": 0.26}, "C_Q_MHz": {"r²SCAN": -7.8, "LAK": -9.0, "HSE06": -9.3}, "η": {"r²SCAN": 0.84, "LAK": 0.77, "HSE06": 0.74}}], "other_atoms_within_4_Å": {"columns": "the atom (and its neighbours), its distance from the defect in Å, C_Q in MHz in the perfect film in r²SCAN, the same here in r²SCAN, LAK and HSE06, and η here in r²SCAN", "rows": ["O 85 (InGaZn) 1.98 4.71 4.05 3.80 4.16 0.44", "O 101 (Ga2Zn) 2.37 3.49 4.57 4.23 4.74 0.61", "Ga 50 (5 O) 2.41 -14.3 -13.3 -13.3 -13.8 0.48", "Ga 55 (5 O) 2.56 -18.9 14.3 14.4 14.8 0.51", "Zn 62 (4 O) 2.73 14.8 16.6 16.9 17.2 0.34", "Ga 20 (4 O) 2.84 12.1 -7.4 -7.5 -7.6 0.71", "In 10 (6 O) 3.01 117 172 169 180 0.44", "O 124 (Ga2Zn2) 3.05 -1.56 1.42 1.36 1.48 0.50", "O 152 (InGa3) 3.05 2.48 2.98 2.75 3.14 0.55", "Zn 69 (5 O, was 4 O) 3.07 49.3 39.3 40.1 39.4 0.16", "O 149 (Ga2Zn2) 3.11 3.08 -3.85 -3.73 -3.94 0.33", "O 161 (InGaZn2) 3.13 2.22 2.26 2.18 2.39 0.71", "O 166 (In2GaZn) 3.15 -3.61 -3.31 -3.14 -3.51 0.85", "O 130 (In2Ga) 3.32 5.50 5.30 4.88 5.55 0.41", "O 145 (InGa2) 3.39 4.62 5.62 5.29 5.84 0.39", "O 156 (Ga3) 3.45 4.72 5.20 4.86 5.38 0.13", "O 172 (Ga4) 3.45 1.54 1.64 1.52 1.75 0.70", "Ga 59 (4 O, was 5 O) 3.47 -18.1 22.2 22.5 23.1 0.82", "Ga 35 (6 O) 4.00 -9.3 9.2 9.3 9.6 0.82"]}, "run_times": ["r²SCAN ground state, with core levels and field gradients, in VASP, 2 runs (174 to 175 atoms): 827 to 881 s each on 16 vCPUs (AMD EPYC, Intel Xeon).", "LAK ground state, with core levels and field gradients, in VASP (175 atoms): 878 s on 16 vCPUs (AMD EPYC).", "HSE06 ground state, with core levels and field gradients, in VASP (175 atoms): 3,547 s on 16 vCPUs (AMD EPYC)."]}